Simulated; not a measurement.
{"formula": "Pd6Sn2As", "space_group": "P-62m", "property": "plasma frequency and Fermi velocity", "method": {"name": "r²SCAN", "program": "The DFT code and BoltzTraP2 26.3.1", "known_error": "In our tests on 28 metals, its plasma frequencies missed the measured ones by 13% in the median and were mostly too high, most of all in the magnets Fe and FeSn, at 1.7 and 2.6 times the measured."}, "notes": ["BoltzTraP2 interpolated the bands from 800 irreducible k-points. The sums over the Fermi surface are at 300 K, without spin–orbit coupling. The plasma frequency is Drude's, unscreened. All electrons are taken to have one mean free path λ, which isn't calculated. Correlations that make electrons heavier are left out."], "values": {"plasma_frequency_eV": 4.22, "rms_fermi_velocity_1e5_m_per_s": 7.57, "resistivity_times_mean_free_path_1e-16_ohm_m2": 21.9, "lowest_plasma_frequency_eV": 4.12, "highest_plasma_frequency_eV": 4.26, "resistivity_times_mean_free_path_along_best_axis_1e-16_ohm_m2": 21.1, "resistivity_times_mean_free_path_along_worst_axis_1e-16_ohm_m2": 23.9}, "structure": {"cell": {"a": 7.058, "c": 3.45}, "sites": [["Pd", "3f", 0.2602, 0, 0], ["Pd", "3g", 0.6155, 0, 0.5], ["Sn", "2c", "1/3", "2/3", 0], ["As", "1b", 0, 0, 0.5]], "relaxed_in": "r²SCAN", "starting_structure": "a calculated one from the Alexandria database"}, "ground_state": {"method": "r²SCAN", "program": "dft", "energy_above_hull_meV_per_atom": 0, "magnetic_order": "none"}, "notes_on_the_results": {"notes": ["The plasma frequency is 4.26 eV in the ab plane and 4.12 along c, with a root mean square of 4.22. On their own k-mesh, these sums have 0.20 states per eV and atom at the Fermi level.", "The resistivity times λ is 21.1 × 10⁻¹⁶ Ω m² in the ab plane and 23.9 along c, with a harmonic mean of 21.9."]}, "run_times": {"this_property": ["r²SCAN single point with band energies (9 atoms, 432 k-points, bands at 64 k-points): 31 s on 4 vCPUs (AMD EPYC).", "r²SCAN single point with band energies, 6 runs (9 atoms, 432 k-points): from 14 s (bands at 140 k-points) to 31 s (bands at 800 k-points) on 16 vCPUs (AMD EPYC), summing to 2.4 min.", "BoltzTraP2, band interpolation and Boltzmann transport, 4 runs (9 atoms): from 8 s (5 bands, 64 irreducible k-points) to 12 s (6 bands, 140 irreducible k-points) on 4 vCPUs (AMD EPYC), summing to 40 s.", "Together these used 43 vCPU-minutes."]}}